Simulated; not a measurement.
{"formula": "Nb2CoAl3", "space_group": "P6_3/mmc", "property": "plasma frequency and Fermi velocity", "method": {"name": "r²SCAN", "program": "The DFT code and BoltzTraP2 26.3.1", "known_error": "In our tests on 28 metals, its plasma frequencies missed the measured ones by 13% in the median and were mostly too high, most of all in the magnets Fe and FeSn, at 1.7 and 2.6 times the measured."}, "notes": ["BoltzTraP2 interpolated the bands from 2839 irreducible k-points. The sums over the Fermi surface are at 300 K, without spin–orbit coupling. The plasma frequency is Drude's, unscreened. All electrons are taken to have one mean free path λ, which isn't calculated. Correlations that make electrons heavier are left out.", "These are the figures of the magnetic order that is given, and can change much with that order.", "The remaining notes are on the crystal's structure and ground state.", "r²SCAN can give a metal moments that are too large, or that the real one lacks, and can choose the wrong order."], "caution": "The crystal's structure or ground state is in some doubt; see the notes after the results.", "structure": {"cell": {"a": 5.117, "c": 7.821}, "sites": [["Nb", "4f", "1/3", "2/3", 0.0695], ["Co", "2a", 0, 0, 0], ["Al", "6h", 0.833, 0.666, 0.25]], "relaxed_in": "r²SCAN", "starting_structure": "a calculated one from the Open Quantum Materials Database"}, "values": {"plasma_frequency_eV": 2.27, "rms_fermi_velocity_1e5_m_per_s": 2.09, "resistivity_times_mean_free_path_1e-16_ohm_m2": 22.0, "lowest_plasma_frequency_eV": 2.22, "highest_plasma_frequency_eV": 2.37, "resistivity_times_mean_free_path_along_best_axis_1e-16_ohm_m2": 21.9, "resistivity_times_mean_free_path_along_worst_axis_1e-16_ohm_m2": 22.1}, "ground_state": {"method": "r²SCAN", "program": "dft", "energy_above_hull_meV_per_atom": 0, "magnetic_order": "antiferromagnetic", "kind_of_order_is_decided_in_this_method": false}, "notes_on_the_results": {"notes": ["The plasma frequency is 2.22 eV in the ab plane and 2.37 along c, with a root mean square of 2.27. On their own k-mesh, these sums have 0.67 states per eV and atom at the Fermi level.", "The resistivity times λ is 21.9 × 10⁻¹⁶ Ω m² in the ab plane and 22.1 along c, with a harmonic mean of 22.0.", "The remaining notes are on the crystal's structure and ground state.", "The magnetic order is undecided, since the lowest states are too close to rank with confidence."]}, "run_times": {"this_property": ["r²SCAN single point with band energies, 13 runs (12 atoms, 700 k-points, spin-polarised): from 13 s (bands at 62 k-points) to 36 s (bands at 709 k-points) on 16 vCPUs (AMD EPYC), summing to 5.7 min.", "BoltzTraP2, band interpolation and Boltzmann transport, 5 runs (12 atoms): from 4 s (10 bands, 62 irreducible k-points) to 57 s (12 bands, 2,839 irreducible k-points) on 4 vCPUs (AMD EPYC), summing to 80 s.", "Together these used 96 vCPU-minutes."]}}